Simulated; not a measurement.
{"material": "amorphous As₁₈Ge₁₅Se₆₇", "family": "infrared chalcogenide glasses", "design": {"base": "Se", "second": "Ge", "second_percent": 15, "third": "As", "third_percent": 18, "fourth": null, "fourth_percent": 0}, "nominal_atomic_percent": {"As": 18.0, "Ge": 15.0, "Se": 67.0}, "method": "One cell of this glass, which learned potentials quenched from the melt and DFT then relaxed. One cell's values scatter about the glass's. The melts were cooled under a load, which was chosen to bring six trial glasses near their measured densities. So fast a quench leaves more disorder than a real glass has, and the composition may really crystallise or unmix. VASP then calculated the cells in r²SCAN+rVV10 at one k-point, without spin. A cell counts as relaxed if no force is over 0.15 eV/Å. A learned potential proposes how the ions follow a strain or a field, and directions in which it slides are pinned. That can leave one cell's modulus a fifth too high. The moduli are Voigt's averages, an upper bound. Neighbours are counted within 0.4 Å of the sum of their covalent radii but not across four-membered rings, and their means are over the atoms. The mean bond length averages each kind of bond's median. The formation energy is from the elements' crystals and molecules, whose runs had their own cutoff and k-meshes, with no correction. The electrons' responses are plain r²SCAN's. The spectrum is of independent electrons on a finer mesh, with the empty bands raised by HSE06's shift. Tauc's line is fitted where α is 100,000 to 400,000 per cm. The index is at 1550 nm, from that spectrum alone. The index leaves out the defects' absorption, below the Tauc gap or under 0.25 eV in r²SCAN. A nearly gapless cell's index can be a fifth from the others'.", "check_against_measurements": {"summary": "Against measurements on chalcogenide films and glasses, this method's mean error, and its root-mean-square error in a change, were: density 3% low and 4% (32 cases, and 1 with no value); Young's modulus 14% low and 20% (32 cases); index 7% high and 11% (18 cases); dielectric constant κ 4% high and 24% (8 cases, and 2 with no value); Tauc gap 22% low and 29% (27 cases). Over amorphous materials of all sorts, they were 1% high and 2% for 50 bond lengths, and 1% high and 13% for 53 coordination numbers. Between like materials the Tauc gap did no better than predicting no change. There were too few cases to judge dielectric constant κ. No formation energy or thermal conductivity was compared.", "properties": {"density": {"bar": "met", "least_change_taken_as_resolved": "10%"}, "Young's modulus": {"bar": "missed, with an error in a change of 20%, against a bar of 13% and 44% for predicting no change", "least_change_taken_as_resolved": "22%"}, "refractive index": {"bar": "missed, with an error in a change of 11%, against a bar of 3.5% and 22% for predicting no change", "least_change_taken_as_resolved": "13%"}, "mean bond length": {"bar": "missed, with an error in a change of 2.7% among films, against a bar of 2% and 22% for predicting no change", "least_change_taken_as_resolved": "4%"}, "mean coordination number": {"bar": "missed, with an error in a change of 13% (15% among films), against a bar of 10% and 69% for predicting no change", "least_change_taken_as_resolved": "17%"}}, "failed": {"Tauc gap, between like materials": "an error in a change of 29%, against a bar of 9% and 24% for predicting no change"}}, "atoms_in_the_cell": {"As": 18, "Ge": 15, "Se": 67}, "density_g_per_cm3": 4.269, "youngs_modulus_gpa": 14.924, "mean_coordination": 2.5, "mean_bond_length_angstrom": 2.402, "formation_energy_ev_per_atom": -0.112, "bulk_modulus_gpa": 12.668, "shear_modulus_gpa": 5.724, "failures": [], "structure_from_the_learned_potential": {"cubic_cell_side_angstrom": 14.352, "positions_angstrom": {"As": [[0.786, 14.109, 10.962], [11.437, 13.404, 11.122], [10.454, 10.028, 3.7], [12.899, 4.168, 12.104], [0.524, 10.238, 4.23], [1.111, 1.751, 12.761], [3.855, 13.77, 9.06], [2.396, 4.597, 11.094], [13.284, 2.782, 1.096], [3.457, 8.129, 10.96], [8.823, 8.081, 3.618], [4.766, 1.198, 11.859], [13.496, 1.958, 4.834], [7.183, 9.95, 7.787], [5.01, 4.794, 8.153], [7.127, 6.333, 0.243], [0.452, 12.675, 8.8], [2.93, 12.993, 3.465]], "Ge": [[2.57, 4.437, 3.55], [0.192, 11.191, 0.834], [13.998, 5.698, 5.232], [7.051, 11.191, 4.515], [6.444, 7.259, 10.041], [2.917, 10.442, 14.043], [10.907, 7.399, 6.563], [2.726, 1.588, 4.741], [8.447, 2.184, 7.682], [9.86, 2.465, 2.02], [11.298, 9.834, 0.164], [10.398, 6.689, 13.323], [9.367, 5.322, 8.89], [13.417, 9.762, 7.735], [10.186, 1.251, 4.725]], "Se": [[5.988, 4.934, 10.31], [0.427, 5.358, 3.031], [10.617, 2.202, 8.667], [2.899, 10.851, 4.441], [2.96, 3.71, 5.774], [5.653, 8.284, 12.02], [3.719, 6.295, 0.839], [2.582, 2.319, 2.477], [4.28, 13.241, 11.385], [1.34, 7.199, 6.061], [7.044, 11.222, 9.85], [12.659, 8.113, 1.065], [13.538, 3.735, 6.496], [10.215, 13.134, 9.062], [9.893, 8.963, 12.806], [2.631, 11.773, 8.503], [1.373, 9.111, 0.948], [9.724, 3.536, 10.43], [10.189, 0.184, 2.612], [6.662, 9.079, 3.527], [2.123, 6.679, 12.353], [9.741, 10.906, 1.594], [12.242, 6.449, 11.866], [0.116, 4.243, 10.277], [5.793, 11.49, 6.499], [11.102, 3.023, 0.089], [1.934, 12.591, 0.029], [9.968, 0.506, 12.383], [7.936, 13.555, 12.39], [8.619, 7.478, 5.937], [9.346, 11.211, 10.168], [8.523, 5.285, 12.927], [6.897, 12.919, 2.813], [0.083, 4.365, 14.01], [11.562, 5.844, 8.19], [2.701, 5.277, 8.827], [8.093, 4.451, 7.053], [8.132, 0.806, 5.787], [4.359, 14.233, 4.972], [4.239, 6.034, 3.132], [5.062, 10.463, 0.717], [0.518, 7.895, 8.125], [11.97, 0.572, 6.114], [2.115, 1.091, 9.448], [9.305, 11.561, 5.116], [13.769, 11.94, 2.929], [5.269, 4.887, 14.138], [6.554, 0.745, 13.484], [13.955, 11.437, 6.118], [10.898, 6.571, 1.308], [0.862, 0.439, 5.59], [12.851, 11.35, 13.545], [12.178, 7.106, 4.595], [4.869, 12.696, 1.669], [11.095, 9.541, 7.498], [14.086, 0.71, 0.056], [8.782, 7.475, 9.735], [10.582, 3.501, 4.047], [5.402, 8.323, 8.151], [7.962, 5.231, 2.256], [2.626, 10.242, 11.71], [12.995, 0.798, 10.413], [6.782, 1.501, 9.25], [3.262, 1.442, 13.747], [7.569, 2.954, 1.749], [13.666, 10.841, 9.841], [5.057, 2.327, 7.907]]}}, "structure_relaxed_by_dft": {"cubic_cell_side_angstrom": 14.433, "positions_angstrom": {"As": [[0.843, 14.116, 11.129], [11.467, 13.6, 11.283], [10.559, 10.21, 3.643], [13.061, 4.161, 12.19], [0.601, 10.534, 4.359], [1.249, 1.572, 12.854], [3.865, 13.768, 9.16], [2.424, 4.553, 11.08], [13.484, 2.743, 1.086], [3.372, 8.235, 11.115], [8.814, 8.375, 3.581], [4.971, 0.933, 12.166], [13.506, 1.943, 4.929], [7.263, 10.033, 7.814], [4.96, 4.928, 8.107], [7.129, 6.32, 0.076], [0.517, 12.573, 8.846], [3.045, 13.25, 3.603]], "Ge": [[2.515, 4.335, 3.55], [0.241, 11.361, 1.043], [13.988, 5.679, 5.19], [7.252, 11.59, 4.63], [6.361, 7.438, 10.03], [2.942, 10.196, 14.372], [10.918, 7.351, 6.444], [2.592, 1.6, 4.988], [8.474, 2.272, 7.723], [9.997, 2.476, 1.946], [11.433, 9.933, 0.143], [10.501, 6.804, 13.307], [9.362, 5.416, 8.933], [13.475, 9.787, 7.718], [10.174, 1.302, 4.719]], "Se": [[5.949, 5.067, 10.25], [0.439, 5.403, 3.01], [10.647, 2.262, 8.738], [2.927, 11.058, 4.581], [2.747, 3.808, 5.859], [5.601, 8.431, 12.098], [3.728, 5.94, 0.702], [2.357, 2.133, 2.662], [4.272, 13.165, 11.459], [1.226, 7.232, 5.962], [7.426, 10.986, 10.066], [12.678, 8.16, 1.121], [13.395, 3.792, 6.509], [10.229, 13.375, 9.198], [10.196, 9.103, 12.704], [2.701, 11.679, 8.682], [1.203, 9.231, 1.415], [9.759, 3.619, 10.491], [10.276, 0.205, 2.611], [6.747, 9.518, 3.564], [2.139, 6.59, 12.386], [9.715, 10.885, 1.489], [12.41, 6.453, 11.942], [0.132, 4.215, 10.298], [6.073, 11.848, 6.701], [11.305, 3.078, 0.072], [2.144, 12.494, 0.23], [10.034, 0.761, 12.454], [8.062, 13.958, 11.837], [8.626, 7.572, 5.873], [9.739, 11.142, 9.819], [8.623, 5.408, 12.836], [6.845, 13.411, 3.149], [0.182, 4.336, 14.083], [11.577, 6.018, 8.259], [2.645, 5.321, 8.826], [8.161, 4.536, 7.049], [8.131, 0.893, 5.822], [4.284, 0.008, 5.33], [4.316, 5.709, 3.003], [5.035, 9.61, 0.393], [0.569, 7.995, 8.074], [11.912, 0.605, 6.158], [2.108, 0.978, 9.52], [9.571, 11.835, 5.075], [13.939, 12.272, 3.098], [5.376, 4.713, 14.033], [6.65, 0.007, 13.666], [14.059, 11.683, 6.399], [10.826, 6.684, 1.222], [0.733, 0.506, 5.907], [13.008, 11.548, 13.795], [12.13, 6.958, 4.458], [4.876, 12.781, 2.081], [11.244, 9.602, 7.061], [14.236, 0.638, 0.067], [8.735, 7.587, 9.681], [10.59, 3.539, 4.002], [5.357, 8.546, 8.118], [7.949, 5.192, 2.089], [2.201, 10.045, 12.106], [13.158, 0.791, 10.584], [6.717, 1.648, 9.244], [3.384, 1.335, 13.968], [7.714, 2.93, 1.483], [13.652, 10.798, 9.869], [5.056, 2.475, 7.811]]}}, "run_times": ["melt and quench on a learned NEP in LAMMPS, and an anneal on PET-MAD-S 1.6, 6 runs (100 atoms): 683 to 737 s each on 4 vCPUs (Intel Xeon).", "r²SCAN+rVV10 relaxation in VASP, 6 runs (100 atoms): 588 to 6,858 s each on 16 vCPUs (AMD EPYC, Intel Xeon).", "r²SCAN response to a field in VASP, 4 runs (100 atoms): 1,568 to 2,649 s each on 16 vCPUs (AMD EPYC, Intel Xeon).", "r²SCAN+rVV10 force constants in VASP, 4 runs (100 atoms): 384 to 619 s each on 16 vCPUs (AMD EPYC, Intel Xeon).", "r²SCAN+rVV10 elastic constants in VASP, 6 runs (100 atoms): 586 to 1,358 s each on 16 vCPUs (AMD EPYC, Intel Xeon).", "HSE06 levels in VASP, 4 runs (100 atoms): 154 to 309 s each on 16 vCPUs (AMD EPYC, Intel Xeon).", "r²SCAN optical spectrum in VASP, 4 runs (100 atoms): 671 to 814 s each on 16 vCPUs (AMD EPYC)."]}